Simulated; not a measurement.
{"material": "amorphous SiO₂/largely crystalline HfO₂ with an oxide layer of 75% Ta and 25% Gd", "family": "dipole layers between amorphous silica and largely crystalline hafnia", "design": {"dopant": "Gd", "codopant": "Ta", "share": 75}, "added_cations_1e14_per_cm2": {"Gd": 1.81, "Ta": 5.44}, "method": "Learned potentials made this structure. NEP89 quenched the two films, and PET-MAD relaxed them, and then, with every mass set to 25 u, melted the middle of the stack at 5000 K, held it at 3200 K for 4.5 ps, cooled it to 1400 K in 9 ps and then to 100 K, and relaxed it. r²SCAN in VASP at 420 eV (PAW, Γ point, dipole correction) then relaxed it for up to 12 steps, towards 0.12 eV/Å. Atoms tagged 0 stayed where the potentials put them, and those tagged 2 moved as one body. A threshold shift is the vacuum step of a blank, which is the same stack with a layer of HfO₂, less this stack's. The learned potential is poor for open 4f shells, so it melted Y in place of Gd, and only the DFT relaxation tells the two apart. There Gd is trivalent, with its 4f electrons held in the core, so their levels are left out of the gap. Our DFT code has no PAW file of Eu, Gd or Yb with 4f in the core, so VASP calculated these cells. The undoped ones are our DFT code's.", "check_against_measurements": "This method missed its check: for six elements, differences between mean shifts were 0.32 V off, where 0.25 was allowed and predicting no change gives 0.44. That supports a large change's direction, and not its size. The other quantities are unchecked. Measured with Gd alone, in other stacks: about −0.35 V from a cap of unknown dose, though +0.11 V without the gate's silicon overlayer (Caraveo-Frescas et al., Applied Physics Letters, 2012).", "limits": "There is no silicon channel, gate metal or fixed charge, and the layer was put at the interface by hand. The potentials have no explicit long-range electrostatics. PET-MAD's energies favour large dipoles more than r²SCAN's do, so it probably exaggerates differences between layers. The slab's free faces can set its gap. The melt's height is fixed by an assumed volume for each oxide, which the added thickness mostly repeats.", "note": "This is one small glass. Its step scatters from glass to glass by 0.6 to 1.2 V, depending on the layer, so only the mean of many is a prediction. A state's shares are of its weight inside VASP's PAW spheres, and another division would give other shares.", "zero_of_the_shifts": "The blank only adds HfO₂ to HfO₂, which should shift nothing, yet its vacuum step lies 0.26 ± 0.05 V from that of the stack with no layer, for an unknown cause. So the zero of these shifts is unsure by about that much, and those from the blank were mostly more negative than the measured ones. This layer's mean shift is negative from the blank and positive from the stack with no layer, so the calculation doesn't show which way it moves a threshold.", "threshold_shift_of_all_cells_V": {"mean": -0.2, "standard_error": 0.069, "cells": 125, "mean_from_the_stack_with_no_layer": 0.067}, "r2SCAN": {"vacuum_step_hafnia_less_silica_eV": -0.903, "slab_gap_eV": 3.949, "highest_filled_state_shares": {"Si": 0.01, "O": 0.92, "Hf": 0.04, "Ta": 0.01, "Gd": 0.02}, "lowest_empty_state_shares": {"Si": 0.0, "O": 0.14, "Hf": 0.12, "Ta": 0.74, "Gd": 0.0}, "threshold_shift_V": -1.072, "largest_force_left_eV_per_angstrom": 0.053, "dopants": {"Gd": {"effective_coordination_number": 5.34, "oxygen_bond_angstrom": 2.299, "share_of_its_oxygens_on_Si": 0.27, "share_of_its_oxygens_on_Hf": 0.73}, "Ta": {"effective_coordination_number": 5.16, "oxygen_bond_angstrom": 1.949, "share_of_its_oxygens_on_Si": 0.27, "share_of_its_oxygens_on_Hf": 0.63}}, "Si_O_Si_bridges": 42, "oxygens_on_one_Si": 12, "O_O_bonds": 0}, "structure_from_the_learned_potentials": {"cell_angstrom": [10.5, 10.5, 30.0], "elements": "Si Si O O O Si O Si Si O O Si O O Si O O O O O O Si O O Si Si Si Si O O O Si O O O O Si O Si O O O O O Si O O O Si O O Si O Si O O Si O O O Si O Si O O O O O Si O Si O O O O Hf O Hf O Hf O O Hf O Hf Hf O O Hf O O O Hf O Hf O Hf O O O Hf O Hf O Hf Hf O Hf O O O O O O O O O O O O Hf O O O O Hf Hf O O Hf O O O Hf Hf Hf O Hf O O Hf O O O O O O Ta O O O O O O Ta O O O O Ta Ta Gd O O O O Gd Ta O Ta", "tags": "01101100010001111011011010111101100111011111110010010011101000001100010021211111222212222112121221111122111221211121212122121212122221222111221111111111111111111111111111", "positions_angstrom": [[5.265, 9.789, 6.419], [7.495, 5.772, 9.503], [0.271, 4.406, 15.691], [4.364, 3.748, 6.823], [8.588, 5.266, 10.597], [1.662, 5.05, 15.089], [2.082, 4.79, 7.474], [4.171, 7.804, 8.432], [0.012, 1.104, 7.146], [1.553, 8.613, 10.791], [4.382, 6.175, 8.151], [0.307, 8.926, 6.154], [2.952, 1.602, 7.628], [10.356, 2.486, 14.052], [0.217, 7.731, 10.975], [8.925, 3.136, 16.965], [6.46, 5.396, 12.91], [5.263, 8.869, 7.796], [10.462, 3.67, 11.601], [9.183, 1.396, 12.031], [6.665, 4.502, 8.944], [3.097, 8.603, 11.373], [1.775, 2.936, 9.36], [0.81, 10.486, 6.257], [7.615, 1.702, 11.975], [8.231, 9.89, 6.391], [5.894, 6.825, 16.59], [5.527, 5.362, 11.567], [2.198, 4.178, 13.774], [1.224, 1.325, 12.092], [0.596, 0.721, 8.644], [6.479, 4.05, 13.793], [0.57, 6.146, 10.789], [3.448, 6.298, 5.783], [4.139, 8.991, 5.492], [3.369, 7.637, 12.595], [2.768, 1.036, 11.742], [7.318, 2.121, 10.432], [2.056, 1.378, 8.962], [7.474, 6.727, 16.246], [9.502, 8.165, 9.961], [6.837, 0.393, 12.544], [6.253, 6.379, 10.489], [4.846, 3.692, 14.128], [10.158, 4.84, 10.517], [3.537, 2.371, 12.302], [1.498, 8.148, 5.363], [10.365, 4.466, 8.95], [10.472, 2.273, 12.453], [6.758, 9.815, 5.732], [2.825, 8.132, 7.574], [6.265, 3.162, 9.76], [8.307, 6.558, 8.243], [2.994, 7.885, 5.966], [3.97, 8.208, 10.006], [2.934, 0.792, 10.137], [3.571, 3.845, 12.987], [8.932, 0.849, 6.782], [10.204, 7.874, 12.494], [9.318, 9.075, 5.465], [3.603, 5.219, 7.044], [0.397, 2.699, 7.035], [4.455, 2.186, 7.43], [5.073, 0.924, 6.593], [5.585, 3.817, 11.051], [1.455, 6.605, 14.748], [5.297, 2.321, 8.829], [10.45, 8.149, 7.572], [1.056, 3.74, 8.144], [3.976, 5.163, 12.116], [9.045, 8.014, 8.402], [8.076, 9.159, 7.824], [2.096, 5.731, 24.577], [9.119, 7.17, 20.548], [9.092, 5.731, 24.574], [7.353, 6.19, 20.581], [5.445, 2.838, 17.351], [0.398, 6.211, 20.566], [0.539, 4.791, 19.086], [7.334, 0.469, 20.333], [9.085, 2.922, 24.633], [2.091, 0.481, 24.583], [0.343, 1.773, 24.211], [0.347, 0.519, 22.628], [1.059, 9.883, 16.396], [9.099, 9.61, 23.114], [9.097, 0.482, 24.585], [0.342, 3.246, 22.825], [3.844, 7.021, 24.21], [7.329, 4.729, 19.178], [5.536, 5.554, 17.591], [5.594, 8.171, 24.637], [5.759, 3.444, 19.231], [5.59, 0.481, 24.57], [4.72, 4.342, 16.265], [7.352, 0.514, 22.627], [2.095, 4.359, 23.106], [9.088, 10.101, 21.051], [9.359, 6.168, 14.626], [5.534, 8.281, 17.161], [3.876, 0.561, 20.568], [9.215, 5.674, 17.724], [9.089, 4.356, 23.108], [7.33, 5.767, 22.627], [9.173, 3.864, 19.068], [0.276, 0.444, 20.215], [7.662, 2.234, 19.202], [5.587, 4.361, 23.11], [2.096, 2.923, 24.634], [5.442, 1.812, 20.371], [2.094, 8.173, 24.636], [3.938, 9.842, 19.018], [2.376, 1.819, 20.186], [9.131, 4.643, 20.967], [7.348, 8.492, 22.825], [2.504, 8.652, 16.886], [5.589, 5.729, 24.588], [4.891, 6.367, 15.372], [3.832, 0.512, 22.622], [1.039, 10.164, 18.493], [5.595, 9.602, 23.106], [5.587, 2.921, 24.634], [10.427, 2.362, 19.794], [3.845, 8.488, 22.817], [0.559, 7.492, 18.909], [3.839, 1.772, 24.203], [7.996, 1.138, 17.392], [3.841, 3.235, 22.809], [5.506, 7.185, 20.726], [7.343, 7.02, 24.212], [0.347, 8.492, 22.815], [0.348, 5.768, 22.622], [7.337, 3.241, 22.815], [2.264, 8.51, 19.041], [0.347, 7.025, 24.205], [2.096, 9.609, 23.108], [3.848, 5.764, 22.626], [3.843, 5.909, 20.5], [2.213, 7.139, 20.746], [5.509, 4.625, 20.964], [7.34, 1.775, 24.206], [9.099, 8.171, 24.637], [1.722, 1.171, 15.61], [5.687, 9.769, 20.931], [2.028, 9.831, 20.89], [7.258, 2.866, 13.063], [3.918, 7.282, 18.91], [0.341, 2.351, 15.928], [8.482, 8.877, 14.186], [3.343, 10.086, 12.166], [2.801, 4.716, 16.186], [2.093, 4.568, 20.997], [1.382, 2.797, 17.58], [9.805, 0.826, 16.399], [1.897, 3.417, 19.279], [8.991, 0.031, 18.737], [6.573, 10.259, 18.596], [1.231, 9.12, 14.466], [3.674, 4.188, 19.047], [5.481, 8.532, 19.117], [8.692, 5.166, 16.044], [3.402, 8.009, 14.694], [7.173, 7.61, 19.038], [7.007, 4.274, 15.304], [7.099, 0.562, 15.678], [10.023, 8.502, 16.285], [9.123, 8.096, 18.273], [6.959, 9.932, 14.203], [5.429, 9.019, 14.376], [10.238, 7.906, 14.381]]}, "structure_after_r2SCAN": {"cell_angstrom": [10.5, 10.5, 30.0], "elements": "Si Si O O O Si O Si Si O O Si O O Si O O O O O O Si O O Si Si Si Si O O O Si O O O O Si O Si O O O O O Si O O O Si O O Si O Si O O Si O O O Si O Si O O O O O Si O Si O O O O Hf O Hf O Hf O O Hf O Hf Hf O O Hf O O O Hf O Hf O Hf O O O Hf O Hf O Hf Hf O Hf O O O O O O O O O O O O Hf O O O O Hf Hf O O Hf O O O Hf Hf Hf O Hf O O Hf O O O O O O Ta O O O O O O Ta O O O O Ta Ta Gd O O O O Gd Ta O Ta", "tags": "01101100010001111011011010111101100111011111110010010011101000001100010021211111222212222112121221111122111221211121212122121212122221222111221111111111111111111111111111", "positions_angstrom": [[5.265, 9.789, 6.419], [7.503, 5.772, 9.488], [0.368, 4.426, 15.628], [4.364, 3.748, 6.823], [8.588, 5.268, 10.588], [1.754, 5.062, 15.018], [2.082, 4.79, 7.474], [4.171, 7.804, 8.432], [0.012, 1.104, 7.146], [1.585, 8.621, 10.779], [4.382, 6.175, 8.151], [0.307, 8.926, 6.154], [2.952, 1.602, 7.628], [10.378, 2.494, 14.007], [0.241, 7.751, 10.968], [8.967, 3.224, 16.91], [6.501, 5.444, 12.847], [5.263, 8.869, 7.796], [10.475, 3.678, 11.578], [9.246, 1.378, 11.963], [6.665, 4.502, 8.944], [3.125, 8.605, 11.369], [1.785, 2.937, 9.357], [0.81, 10.486, 6.257], [7.683, 1.711, 11.921], [8.231, 9.89, 6.391], [5.935, 6.832, 16.557], [5.556, 5.391, 11.515], [2.252, 4.196, 13.681], [1.283, 1.351, 12.078], [0.596, 0.721, 8.644], [6.553, 4.08, 13.704], [0.57, 6.162, 10.781], [3.448, 6.298, 5.783], [4.139, 8.991, 5.492], [3.414, 7.641, 12.585], [2.816, 1.037, 11.713], [7.36, 2.118, 10.381], [2.056, 1.378, 8.962], [7.501, 6.728, 16.188], [9.517, 8.174, 9.955], [6.878, 0.431, 12.504], [6.261, 6.411, 10.434], [4.917, 3.704, 14.014], [10.162, 4.855, 10.513], [3.599, 2.383, 12.214], [1.498, 8.148, 5.363], [10.365, 4.466, 8.95], [10.511, 2.277, 12.416], [6.758, 9.815, 5.732], [2.825, 8.132, 7.574], [6.287, 3.153, 9.747], [8.307, 6.558, 8.243], [2.994, 7.885, 5.966], [3.99, 8.208, 9.999], [2.945, 0.77, 10.111], [3.623, 3.859, 12.894], [8.932, 0.849, 6.782], [10.261, 7.915, 12.49], [9.318, 9.075, 5.465], [3.603, 5.219, 7.044], [0.397, 2.699, 7.035], [4.455, 2.186, 7.43], [5.073, 0.924, 6.593], [5.649, 3.823, 11.052], [1.544, 6.631, 14.726], [5.297, 2.321, 8.829], [10.45, 8.149, 7.572], [1.056, 3.74, 8.144], [3.997, 5.184, 12.011], [9.045, 8.014, 8.402], [8.076, 9.159, 7.824], [2.196, 5.863, 24.487], [9.225, 7.282, 20.506], [9.192, 5.863, 24.484], [7.458, 6.299, 20.492], [5.612, 2.871, 17.265], [0.493, 6.287, 20.484], [0.628, 4.865, 19.02], [7.427, 0.602, 20.239], [9.185, 3.054, 24.543], [2.19, 0.613, 24.493], [0.443, 1.905, 24.121], [0.447, 0.651, 22.538], [1.127, 9.947, 16.37], [9.198, 9.742, 23.024], [9.196, 0.614, 24.495], [0.442, 3.378, 22.735], [3.944, 7.153, 24.119], [7.432, 4.846, 19.103], [5.576, 5.545, 17.546], [5.693, 8.303, 24.546], [5.859, 3.573, 19.136], [5.689, 0.613, 24.48], [4.846, 4.333, 16.154], [7.451, 0.646, 22.537], [2.194, 4.491, 23.016], [9.193, 10.19, 20.964], [9.44, 6.211, 14.594], [5.563, 8.295, 17.104], [3.981, 0.659, 20.489], [9.319, 5.745, 17.672], [9.189, 4.488, 23.018], [7.43, 5.899, 22.537], [9.257, 3.963, 19.006], [0.386, 0.586, 20.202], [7.712, 2.375, 19.143], [5.687, 4.493, 23.02], [2.196, 3.055, 24.544], [5.502, 1.92, 20.241], [2.194, 8.305, 24.545], [4.014, 9.914, 18.969], [2.426, 1.851, 20.103], [9.224, 4.77, 20.884], [7.448, 8.624, 22.734], [2.573, 8.761, 16.891], [5.689, 5.861, 24.498], [4.954, 6.36, 15.326], [3.932, 0.644, 22.532], [0.984, 10.148, 18.487], [5.694, 9.734, 23.016], [5.686, 3.053, 24.544], [10.5, 2.484, 19.785], [3.945, 8.62, 22.727], [0.684, 7.514, 18.849], [3.939, 1.904, 24.113], [8.018, 1.286, 17.313], [3.941, 3.367, 22.719], [5.602, 7.294, 20.648], [7.443, 7.152, 24.121], [0.447, 8.624, 22.724], [0.448, 5.9, 22.532], [7.436, 3.373, 22.725], [2.342, 8.59, 19.033], [0.446, 7.157, 24.115], [2.195, 9.741, 23.018], [3.948, 5.896, 22.536], [3.93, 6.002, 20.43], [2.305, 7.225, 20.709], [5.612, 4.746, 20.876], [7.439, 1.907, 24.115], [9.199, 8.303, 24.547], [1.804, 1.22, 15.57], [5.784, 9.893, 20.858], [2.127, 9.923, 20.832], [7.377, 2.92, 12.981], [3.985, 7.348, 18.866], [0.409, 2.395, 15.874], [8.593, 8.941, 14.185], [3.388, 10.091, 12.149], [2.924, 4.674, 16.071], [2.189, 4.668, 20.923], [1.441, 2.838, 17.538], [9.857, 0.891, 16.388], [1.979, 3.488, 19.218], [9.022, 0.273, 18.718], [6.672, 10.331, 18.522], [1.312, 9.18, 14.467], [3.762, 4.232, 18.989], [5.574, 8.611, 19.054], [8.747, 5.23, 16.021], [3.49, 8.074, 14.704], [7.282, 7.683, 18.948], [7.045, 4.297, 15.228], [7.178, 0.624, 15.611], [10.117, 8.548, 16.284], [9.274, 8.394, 18.38], [7.045, 9.964, 14.161], [5.519, 9.04, 14.351], [10.321, 7.942, 14.384]]}, "run_times": ["melt and quench of 2 cells with the learned potential PET-MAD, 64 runs (170 atoms): 2,797 to 6,468 s each on 4 vCPUs (AMD EPYC, Intel Xeon).", "r²SCAN relaxation in VASP, 127 runs (170 atoms): 1,144 to 11,300 s each on 16 vCPUs (AMD EPYC, Intel Xeon).", "HSE06 single point in VASP, 4 runs (170 atoms): 1,618 to 2,633 s each on 16 vCPUs (AMD EPYC)."]}